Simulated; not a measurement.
{"formula": "GeS2", "space_group": "P4_2/nmc", "property": "self-trapping of a carrier as a small polaron", "of": {"carrier": "hole"}, "method": {"name": "r²SCAN+rVV10 supercell at one k-point, searched from several distortions in PBEsol, with the carrier's self-interaction avoided by taking its energy from an orbital of the distorted, neutral cell and its forces from a run with a twentieth of it, and corrected for the cell's size", "program": "VASP 6.6.1, with our DFT code for the permittivities, and pydefect 0.10.1 for the correction", "known_error": "In 34 cases in oxides and halides, of which only three were free holes, it agreed with measurement on whether a carrier traps itself."}, "notes": ["A starting distortion around a single atom was calculated for S, and for no other element.", "The remaining notes are on the crystal's structure and ground state.", "A real form can lie above another if it is made at high pressure or temperature. DFT can also misrank two forms, as r²SCAN puts rutile above anatase, and hcp Co above bcc.", "The gap in r²SCAN+rVV10 is typically 20 to 30% too narrow, by our tests."], "caution": "The crystal's structure or ground state is in some doubt; see the notes after the results.", "values": {"trapping_energy_eV": 0.0}, "structure": {"origin_choice": 2, "cell": {"a": 3.476, "c": 11.006}, "sites": [["Ge", "2a", 0.75, 0.25, 0.75], ["S", "4d", 0.25, 0.25, 0.1221]], "relaxed_in": "r²SCAN+rVV10", "starting_structure": "a calculated one from the Materials Project"}, "ground_state": {"method": "r²SCAN+rVV10", "program": "our DFT code", "energy_above_hull_meV_per_atom": 26, "magnetic_order": "none"}, "notes_on_the_results": {"notes": ["The supercell has 48 atoms, and its images lie 9.8 Å apart. In that cell, at one mean-value k-point, away from Γ, VASP relaxed three starting distortions with PBEsol, and then with r²SCAN+rVV10 the two lowest that stayed localised and the likeliest that didn't. In r²SCAN+rVV10, at that k-point, the undistorted cell's highest filled orbital is 97% on S, counting only what lies within spheres about the atoms. The hole's level is the energy of the highest filled orbital of the distorted, neutral cell.", "A localised hole is only metastable, and costs 0.12 eV more than a free one at the valence-band top. So the trapping energy is given as 0. Its level lies 0.49 eV above that edge, and the distortion costs 0.61 eV.", "The carrier is shared by two S, which close from 3.48 to 2.96 Å and hold 40% of its orbital each.", "These energies already include pydefect's correction for the cell's small size, mostly for the ions' polarisation beyond it. It lowers the hole's energy by 0.11 eV and deepens its level by 0.23 eV, but those parts depend on the supercell, and only the totals belong to the crystal. The correction uses a high-frequency permittivity of 4.9 to 6.0 by axis, and a static permittivity of 5.2 to 10.1 by axis.", "The remaining notes are on the crystal's structure and ground state.", "The crystal lies 26 meV per atom above another structure of this formula, a measured one (COD 1528803) in space group I-42d, whose strongest bonds, judged by their lengths, form a three-dimensional network."]}, "run_times": {"this_property": ["Our DFT code, r²SCAN single point, 2 runs (6 atoms): 6 s (64 k-points) and 7 s (288 k-points) on 4 vCPUs (AMD EPYC).", "Our DFT code, r²SCAN single point with band energies, 2 runs (6 atoms, 64 k-points): 7 s (bands at 21 k-points) and 8 s (bands at 67 k-points) on 4 vCPUs (AMD EPYC).", "Our DFT code, r²SCAN DFPT Γ-point phonons, permittivity and Born charges with their ground state (6 atoms, 128 k-points, 432-point k-mesh for the density and further k-points of its own for the field's response): 29 s on 16 vCPUs (AMD EPYC).", "pydefect, finite-size charge corrections, 6 runs: 3 to 5 s each on 4 vCPUs, summing to 22 s."]}}